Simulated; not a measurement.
{"formula": "Mg7Rh2Sn2", "space_group": "Immm", "property": "orbital make-up of the electronic states", "method": {"name": "r²SCAN, with Löwdin's projections of the states", "program": "our DFT code", "known_error": "In our tests on 61 crystals, our DFT code and VASP agreed within 0.05 eV on a centre and 1 point on a share nine times in ten, but another choice of orbitals often changes a share by 10 to 60% of itself, and typically moves a centre by 0.1 eV, or by 0.3 for an early metal's d and 0.7 for a metal's p."}, "notes": ["Our DFT code projects the states on free atoms' orbitals, made orthogonal by Löwdin's method, and our own script averages over energy, so counts and shares are approximate.", "A shell's centre is the mean energy of the middle 80% of its filled states, over all its element's atoms, and its marks are the means around their 10% and 90% points. Its count includes its share of the bonds, so a formally empty shell has one too.", "Energies are from the Fermi level, and states are counted down to −12 eV, or −17 for Sn 5s and Sn 5p. A shell may have gaps between its marks, so its centre is a mean and needn't be a level. Weight in a distant band can pull a mark far out, and the centre too.", "Densities of states are of both spins, and are converged to about 5%, except beside narrow peaks and in dips. Those at the Fermi level are averaged over about 0.1 eV, so beside a steep edge they take in its tail.", "These states are calculated without spin–orbit coupling, which would split Sn 5p."], "caution": "Some of these results are doubtful; see the notes after them.", "values": {"filled_shells": {"Rh 4d": {"electrons_per_atom": 8.9, "centre_eV": -2.29, "lower_mark_eV": -3.5, "upper_mark_eV": -1.2}, "Sn 5s": {"electrons_per_atom": 1.7, "centre_eV": -7.65, "lower_mark_eV": -9.2, "upper_mark_eV": -3.1}, "Sn 5p": {"electrons_per_atom": 3.7, "centre_eV": -2.91, "lower_mark_eV": -5.4, "upper_mark_eV": -0.7}}, "states_at_the_fermi_level_per_eV_per_atom": 0.32, "mean_states_per_eV_per_atom_in_ranges_from_the_fermi_level": {"−1.5 to 0 eV": 0.44, "−0.3 to 0 eV": 0.31, "0 to 0.3 eV": 0.31, "0 to 1.5 eV": 0.31}, "shares_at_the_fermi_level_percent": {"Sn 5p": 29, "Rh 4d": 19, "Sn 5s": 2, "the rest": 50}, "states_at_the_fermi_level_per_eV_per_atom_of_its_element": {"Rh 4d": 0.34, "Sn 5s": 0.035, "Sn 5p": 0.51}}, "structure": {"cell": {"a": 4.546, "b": 8.87, "c": 10.655}, "sites": [["Mg", "2a", 0, 0, 0], ["Mg", "4j", 0.5, 0, 0.1517], ["Mg", "8l", 0, 0.2732, 0.1423], ["Rh", "4h", 0, 0.2548, 0.5], ["Sn", "4i", 0, 0, 0.3486]], "relaxed_in": "r²SCAN", "starting_structure": "a calculated one from the Alexandria database"}, "ground_state": {"method": "r²SCAN", "program": "our DFT code", "energy_above_hull_meV_per_atom": 68, "magnetic_order": "none"}, "notes_on_the_results": {"notes": ["Within 1.5 eV of the Fermi level the density of states, per eV and atom and averaged over about 0.1 eV, is highest (0.61) at −1.25 eV. Within 1.5 eV of the Fermi level it is lowest (0.25) at +0.60 eV.", "The rest of the states lies in shells that aren't named, such as most elements' outer s, or in no orbital, as between the atoms. At the Fermi level it is so large that the named shells are a poor description. Most metals' empty p shells aren't projected on, so their neighbours' counts and shares take in part of that weight."]}, "run_times": {"this_property": ["Our DFT code, r²SCAN single point with density of states (11 atoms, 9×9×9 k-mesh, 16×16×16 k-mesh for the density of states): 49 s on 16 vCPUs (AMD EPYC)."]}}